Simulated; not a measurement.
{"material": "Rh on AlGaSb₂(110)", "family": "semiconductors under one contact", "design": {"semiconductor": "AlGaSb2", "face": "(110)", "contact": "Rh"}, "name": "Rh on AlGaSb₂(110)", "semiconductor": "AlGaSb2", "semiconductor_face": "(110)", "contact": "Rh", "contact_structure": "fcc", "contact_space_group": "Fm-3m", "spin": "none, so any magnetic order is left out", "terminating_element": null, "segregated_element": null, "method": "Periodic cells of alternating semiconductor and contact, each with two interfaces and its own orientation of the contact, which takes the strain. The learned potential PET-MAD chose each cell's endings and arrangement. Our DFT code then relaxed all but the semiconductor's middle in r²SCAN (PAW, 480 eV). A barrier joins r²SCAN's Fermi level to the bulk's HSE06 band edges through the electrostatic potential in that middle, with spin–orbit coupling in the valence edge. It and the interface energy are means of the cell's two interfaces. The interface energy is against the bulk semiconductor and the strained contact, whose strain energy is the learned potential's, at the chemical potentials given, which are in the middle of any range that is left free, and against the pure element for any added atoms. That with no reservoir has each cell at the potentials that favour it least, of those that the two crystals allow with the difference between the two mixed elements held as given. A relaxation has settled once its forces are under 0.12 eV/Å and the next step promises under 0.03 eV, or once they are under 0.35 eV/Å and two steps have gained under 0.03 eV.", "check_against_measurements": {"summary": "The calculated electron barriers were compared with 84 published values, for cleanly laid metals and a few silicides on 16 semiconductors, and their difference between two semiconductors under one contact was 0.42 eV off (root mean square), or 0.38 eV without two partly finished cases. Diamond, SiC, GaN and ZnO were then set aside, as their barriers had been 0.6 to 1.2 eV off in separate checks of changing the contact, and on the other eleven it was 0.30 eV off, against 0.58 eV for predicting none, with barriers that were 0.16 eV too low on average, and nearly 0.4 eV on ZnS, ZnTe and CdTe. The difference between two contacts on one III–V crystal was worse than predicting none, and so was that between two nitrides or other such compounds on Si or Ge. On Ge, counting a later comparison, six of the seven contacts that were calculated under 0.35 eV measure 0.49 to 0.60. The ordered alloys, InAs, GaSb, AlSb, AlP, BP, BAs, BeTe, CdSe, the polar faces of CdS, compound contacts on any of these but Si and Ge, hole barriers, interface energies and the effect of changing the face are unchecked.", "properties": {"electron barrier": {"bar": "missed, with an error in a change of 0.42 eV, against a bar of 0.40 and 1.50 for predicting no change, once two partly finished cases are counted", "least_change_taken_as_resolved": "0.45 eV"}}, "failed": {"a barrier's change between two contacts on one III–V crystal": "an error in a change of 0.22 eV, against a bar of 0.40 and 0.17 for predicting no change", "a barrier's change between two nitrides or other such compounds on Si or Ge": "an error in a change of 0.36 eV, against a bar of 0.40 and 0.26 for predicting no change"}}, "notes": ["every interface is clean and at 0 K; the search lets the outer 3 to 4 Å of each crystal mix, which for a reactive metal can take up most or all of the contact, as that may be only 11 Å thick", "the search is short and can miss the lowest arrangement, and the barriers have no image lowering or band bending", "the k-mesh is shifted to leave out the zone's centre, so states at a band's very edge aren't sampled; a negative barrier means that the Fermi level lies in the band, and its size is rough", "VASP supplied the band edges' small steps from the k-mesh to the true extrema, and the spin–orbit shift", "the two mixed elements' chemical potentials differ as the energies of formation of AlSb and GaSb do, or as nearly as the contact allows", "AlGaSb₂ is an ordered crystal, which stands for the alloy with equal parts", "a parent compound's calculated gap is 0.2 to 0.4 eV too narrow, so this crystal's is probably narrower than the real alloy's"], "caution": "Some of these results are doubtful; see the notes after them.", "electron_barrier_eV": 0.47, "hole_barrier_eV": 0.38, "hse06_band_gap_eV": 0.85, "interface_energy_J_per_m2": -0.9, "interface_energy_with_no_reservoir_J_per_m2": -0.85, "values_are": "means over the cells", "cells_without_a_result": 0, "barrier_standard_error_eV": 0.14, "barrier_standard_error_is": "from the 0.14 eV by which such a contact's cells usually scatter", "chemical_potentials_against_the_elements_eV": {"Al": -0.3, "Ga": -0.23, "Sb": -0.23, "Rh": 0.0}, "cells": [{"contact_face": "(110)", "contact_strains_percent": [-0.7, -0.9], "area_angstrom2": 80.4, "formula": "Al22Ga18Rh79Sb38", "electron_barrier_eV": 0.47, "hole_barrier_eV": 0.38, "interface_energy_J_per_m2": -0.9, "rough_electron_barriers_at_the_semiconductors_upper_and_lower_faces_from_the_field_in_its_middle_eV": [0.38, 0.55], "depth_of_the_deepest_atom_whose_bonding_differs_from_the_bulks_angstrom": 4.6, "k_mesh": [4, 4, 1], "largest_force_eV_per_angstrom": 0.101, "relaxation_settled": true, "thickest_mixed_layer_angstrom": 4.6, "contact_atoms": 79, "contact_atoms_over_3.6_angstrom_from_the_semiconductors": 31, "structure_from_the_learned_potential": {"lattice_angstrom": [[4.358, 6.152, 0.0], [-8.716, 6.152, 0.0], [0.099, 3.8, 39.325]], "species": ["Rh", "Rh", "Rh", "Rh", "Rh", "Rh", "Rh", "Rh", "Al", "Al", "Rh", "Sb", "Rh", "Rh", "Rh", "Rh", "Al", "Al", "Ga", "Rh", "Rh", "Sb", "Rh", "Sb", "Rh", "Sb", "Rh", "Rh", "Rh", "Sb", "Ga", "Sb", "Ga", "Rh", "Al", "Sb", "Sb", "Al", "Al", "Sb", "Sb", "Ga", "Ga", "Sb", "Sb", "Ga", "Sb", "Al", "Sb", "Al", "Sb", "Al", "Ga", "Sb", "Ga", "Sb", "Ga", "Sb", "Sb", "Al", "Sb", "Al", "Sb", "Al", "Ga", "Sb", "Ga", "Sb", "Ga", "Sb", "Sb", "Al", "Sb", "Al", "Sb", "Al", "Ga", "Sb", "Ga", "Sb", "Ga", "Sb", "Sb", "Al", "Sb", "Al", "Al", "Sb", "Rh", "Ga", "Ga", "Sb", "Sb", "Sb", "Rh", "Rh", "Rh", "Rh", "Sb", "Ga", "Rh", "Sb", "Rh", "Rh", "Rh", "Al", "Rh", "Al", "Al", "Rh", "Rh", "Rh", "Rh", "Rh", "Rh", "Rh", "Rh", "Rh", "Rh", "Rh", "Rh", "Rh", "Rh", "Rh", "Rh", "Rh", "Rh", "Rh", "Rh", "Rh", "Rh", "Rh", "Rh", "Rh", "Rh", "Rh", "Rh", "Rh", "Rh", "Rh", "Rh", "Rh", "Rh", "Rh", "Rh", "Rh", "Rh", "Rh", "Rh", "Rh", "Rh", "Rh", "Rh", "Rh", "Rh", "Rh", "Rh"], "cartesian_positions_angstrom": [[-4.281, 9.244, -17.206], [2.298, 4.565, -17.209], [0.061, 6.138, -17.191], [-2.081, 3.116, -17.186], [-2.035, 7.715, -17.16], [-6.431, 6.196, -17.095], [-4.264, 4.615, -17.116], [0.129, 1.544, -17.025], [-4.226, 7.083, -15.951], [-2.125, 9.941, -15.963], [0.111, 3.913, -15.821], [2.269, 6.726, -15.718], [-2.113, 5.52, -15.685], [0.147, 8.401, -15.623], [-4.28, 11.246, -15.475], [-6.212, 8.766, -15.318], [-6.818, 6.482, -14.69], [-4.27, 4.595, -14.684], [-2.012, 3.208, -14.667], [-2.243, 7.933, -14.347], [-0.152, 1.657, -14.171], [-4.37, 9.477, -13.544], [-4.683, 6.882, -13.426], [1.041, 3.961, -13.4], [-1.912, 10.551, -13.405], [-2.21, 5.595, -13.03], [-3.388, 3.147, -12.585], [-4.187, 11.823, -12.343], [0.155, 6.284, -12.289], [2.544, 7.23, -12.153], [-6.652, 7.194, -12.016], [-1.355, 8.397, -11.914], [-4.71, 5.202, -11.653], [0.28, 2.511, -11.344], [-2.165, 3.191, -10.223], [-0.033, 4.884, -10.072], [-4.393, 10.765, -9.961], [2.126, 3.055, -9.862], [-2.24, 9.283, -9.524], [-4.326, 4.509, -9.239], [-2.129, 1.655, -7.808], [4.289, 6.119, -7.7], [0.133, 6.162, -7.641], [-6.624, 7.73, -7.638], [-2.14, 7.602, -7.535], [-4.419, 6.344, -7.412], [-4.358, 4.62, -5.448], [-2.179, 9.228, -5.448], [-4.358, 10.772, -5.448], [2.179, 3.076, -5.448], [0.0, 4.62, -5.448], [-2.179, 3.076, -5.448], [-4.358, 6.152, -3.269], [-2.179, 7.684, -3.269], [4.358, 6.152, -3.269], [-6.537, 7.684, -3.269], [0.0, 6.152, -3.269], [2.179, 7.684, -3.269], [-4.358, 4.62, -1.09], [-2.179, 9.228, -1.09], [-4.358, 10.772, -1.09], [2.179, 3.076, -1.09], [0.0, 4.62, -1.09], [-2.179, 3.076, -1.09], [-4.358, 6.152, 1.09], [-2.179, 7.684, 1.09], [4.358, 6.152, 1.09], [-6.537, 7.684, 1.09], [0.0, 6.152, 1.09], [2.179, 7.684, 1.09], [-4.358, 4.62, 3.269], [-2.179, 9.228, 3.269], [-4.358, 10.772, 3.269], [2.179, 3.076, 3.269], [0.0, 4.62, 3.269], [-2.179, 3.076, 3.269], [-4.358, 6.152, 5.448], [-2.179, 7.684, 5.448], [4.358, 6.152, 5.448], [-6.537, 7.684, 5.448], [0.0, 6.152, 5.448], [2.179, 7.684, 5.448], [-4.475, 10.612, 7.383], [-2.112, 9.409, 7.373], [-4.184, 4.569, 7.462], [1.988, 3.028, 7.644], [-2.105, 2.71, 7.928], [-0.065, 4.719, 7.983], [-2.365, 4.58, 9.455], [-4.306, 6.119, 9.658], [-4.217, 11.281, 9.86], [-2.386, 9.257, 9.982], [-6.66, 7.896, 10.052], [1.938, 6.959, 10.213], [0.017, 5.297, 10.624], [-6.192, 5.454, 11.183], [-4.241, 7.99, 11.191], [2.664, 4.212, 11.273], [-3.963, 3.655, 11.286], [-1.897, 6.732, 11.33], [-0.101, 0.689, 11.482], [0.158, 3.255, 12.352], [0.342, 7.519, 12.427], [-1.971, 9.122, 12.581], [-2.027, 4.664, 12.673], [-4.022, 10.642, 12.718], [-6.491, 7.778, 12.745], [-4.25, 6.176, 12.908], [2.311, 6.101, 12.941], [-1.933, 2.274, 14.006], [-4.157, 3.764, 14.012], [-6.349, 5.351, 14.022], [-4.175, 8.433, 14.044], [-1.94, 6.918, 14.049], [0.189, 5.35, 14.086], [2.42, 3.851, 14.094], [0.197, 0.683, 14.151], [-1.968, 9.199, 15.36], [-2.001, 4.579, 15.39], [0.224, 7.66, 15.4], [-6.318, 7.633, 15.425], [0.197, 3.035, 15.428], [-4.133, 6.098, 15.452], [2.377, 6.132, 15.479], [-4.163, 10.739, 15.471], [-1.973, 6.884, 16.749], [-4.152, 3.814, 16.761], [-4.158, 8.418, 16.744], [-6.325, 5.352, 16.746], [2.385, 3.815, 16.764], [0.199, 0.73, 16.798], [0.198, 5.343, 16.758], [-1.974, 2.28, 16.753], [-4.156, 6.108, 18.159], [-1.966, 9.199, 18.076], [-6.335, 7.648, 18.098], [-4.141, 10.728, 18.125], [0.207, 3.041, 18.121], [2.375, 6.121, 18.148], [-1.978, 4.578, 18.1], [0.205, 7.658, 18.109], [-6.337, 5.35, 19.485], [-4.15, 8.427, 19.434], [0.213, 0.73, 19.49], [2.388, 3.802, 19.446], [-1.963, 2.276, 19.455], [0.202, 5.338, 19.49], [-4.15, 3.808, 19.479], [-1.973, 6.888, 19.434], [-4.167, 10.701, 20.812], [-6.318, 7.686, 20.814], [2.37, 6.086, 20.799], [0.215, 3.078, 20.827], [0.207, 7.627, 20.81], [-1.958, 4.588, 20.826], [-1.982, 9.184, 20.782], [-4.125, 6.131, 20.83]]}, "structure_relaxed_in_r2scan": {"lattice_angstrom": [[4.358, 6.152, 0.0], [-8.716, 6.152, 0.0], [0.107, 3.789, 39.299]], "species": ["Rh", "Rh", "Rh", "Rh", "Rh", "Rh", "Rh", "Rh", "Al", "Al", "Rh", "Sb", "Rh", "Rh", "Rh", "Rh", "Al", "Al", "Ga", "Rh", "Rh", "Sb", "Rh", "Sb", "Rh", "Sb", "Rh", "Rh", "Rh", "Sb", "Ga", "Sb", "Ga", "Rh", "Al", "Sb", "Sb", "Al", "Al", "Sb", "Sb", "Ga", "Ga", "Sb", "Sb", "Ga", "Sb", "Al", "Sb", "Al", "Sb", "Al", "Ga", "Sb", "Ga", "Sb", "Ga", "Sb", "Sb", "Al", "Sb", "Al", "Sb", "Al", "Ga", "Sb", "Ga", "Sb", "Ga", "Sb", "Sb", "Al", "Sb", "Al", "Sb", "Al", "Ga", "Sb", "Ga", "Sb", "Ga", "Sb", "Sb", "Al", "Sb", "Al", "Al", "Sb", "Rh", "Ga", "Ga", "Sb", "Sb", "Sb", "Rh", "Rh", "Rh", "Rh", "Sb", "Ga", "Rh", "Sb", "Rh", "Rh", "Rh", "Al", "Rh", "Al", "Al", "Rh", "Rh", "Rh", "Rh", "Rh", "Rh", "Rh", "Rh", "Rh", "Rh", "Rh", "Rh", "Rh", "Rh", "Rh", "Rh", "Rh", "Rh", "Rh", "Rh", "Rh", "Rh", "Rh", "Rh", "Rh", "Rh", "Rh", "Rh", "Rh", "Rh", "Rh", "Rh", "Rh", "Rh", "Rh", "Rh", "Rh", "Rh", "Rh", "Rh", "Rh", "Rh", "Rh", "Rh", "Rh", "Rh", "Rh", "Rh"], "cartesian_positions_angstrom": [[-4.288, 9.255, -17.195], [2.274, 4.569, -17.183], [0.057, 6.151, -17.136], [-2.091, 3.125, -17.158], [-2.08, 7.722, -17.167], [-6.435, 6.2, -17.075], [-4.262, 4.651, -17.121], [0.146, 1.576, -17.021], [-4.241, 7.079, -15.938], [-2.133, 9.95, -15.941], [0.1, 3.913, -15.803], [2.254, 6.77, -15.789], [-2.118, 5.519, -15.692], [0.089, 8.486, -15.698], [-4.269, 11.305, -15.522], [-6.236, 8.717, -15.359], [-6.816, 6.469, -14.627], [-4.267, 4.632, -14.67], [-2.045, 3.208, -14.644], [-2.255, 7.918, -14.322], [-0.147, 1.673, -14.206], [-4.376, 9.516, -13.615], [-4.715, 6.916, -13.413], [1.053, 3.979, -13.418], [-1.878, 10.523, -13.374], [-2.188, 5.595, -13.03], [-3.367, 3.152, -12.525], [-4.119, 11.837, -12.343], [0.182, 6.298, -12.266], [2.58, 7.203, -12.235], [-6.639, 7.259, -11.909], [-1.349, 8.38, -11.897], [-4.692, 5.276, -11.649], [0.189, 2.584, -11.378], [-2.107, 3.156, -10.17], [-0.004, 4.914, -10.049], [-4.393, 10.748, -9.971], [2.103, 3.053, -9.891], [-2.267, 9.24, -9.537], [-4.332, 4.464, -9.279], [-2.118, 1.632, -7.783], [4.309, 6.103, -7.711], [0.127, 6.16, -7.626], [-6.613, 7.717, -7.646], [-2.142, 7.589, -7.522], [-4.41, 6.308, -7.428], [-4.358, 4.62, -5.448], [-2.179, 9.228, -5.448], [-4.358, 10.772, -5.448], [2.179, 3.076, -5.448], [0.0, 4.62, -5.448], [-2.179, 3.076, -5.448], [-4.358, 6.152, -3.269], [-2.179, 7.684, -3.269], [4.358, 6.152, -3.269], [-6.537, 7.684, -3.269], [0.0, 6.152, -3.269], [2.179, 7.684, -3.269], [-4.358, 4.62, -1.09], [-2.179, 9.228, -1.09], [-4.358, 10.772, -1.09], [2.179, 3.076, -1.09], [0.0, 4.62, -1.09], [-2.179, 3.076, -1.09], [-4.358, 6.152, 1.09], [-2.179, 7.684, 1.09], [4.358, 6.152, 1.09], [-6.537, 7.684, 1.09], [0.0, 6.152, 1.09], [2.179, 7.684, 1.09], [-4.358, 4.62, 3.269], [-2.179, 9.228, 3.269], [-4.358, 10.772, 3.269], [2.179, 3.076, 3.269], [0.0, 4.62, 3.269], [-2.179, 3.076, 3.269], [-4.358, 6.152, 5.448], [-2.179, 7.684, 5.448], [4.358, 6.152, 5.448], [-6.537, 7.684, 5.448], [0.0, 6.152, 5.448], [2.179, 7.684, 5.448], [-4.466, 10.612, 7.376], [-2.09, 9.397, 7.385], [-4.185, 4.561, 7.434], [1.994, 3.024, 7.639], [-2.127, 2.688, 7.959], [-0.065, 4.698, 8.019], [-2.403, 4.593, 9.424], [-4.334, 6.129, 9.626], [-4.213, 11.252, 9.864], [-2.373, 9.284, 9.996], [-6.659, 7.909, 10.071], [1.896, 6.934, 10.238], [-0.018, 5.285, 10.649], [-6.165, 5.441, 11.217], [-4.226, 8.009, 11.183], [2.67, 4.214, 11.277], [-3.932, 3.664, 11.315], [-1.891, 6.752, 11.374], [-0.078, 0.685, 11.463], [0.175, 3.245, 12.376], [0.344, 7.529, 12.452], [-1.989, 9.151, 12.636], [-2.026, 4.674, 12.714], [-4.038, 10.651, 12.729], [-6.43, 7.729, 12.773], [-4.231, 6.17, 12.897], [2.33, 6.101, 12.945], [-1.941, 2.287, 14.017], [-4.16, 3.771, 14.033], [-6.347, 5.35, 14.047], [-4.17, 8.439, 14.063], [-1.942, 6.931, 14.054], [0.188, 5.357, 14.094], [2.39, 3.828, 14.092], [0.203, 0.72, 14.138], [-1.974, 9.2, 15.367], [-2.007, 4.59, 15.388], [0.225, 7.662, 15.405], [-6.327, 7.634, 15.422], [0.178, 3.045, 15.426], [-4.146, 6.107, 15.444], [2.383, 6.135, 15.474], [-4.166, 10.748, 15.441], [-1.97, 6.891, 16.763], [-4.15, 3.812, 16.763], [-4.165, 8.432, 16.752], [-6.335, 5.353, 16.765], [2.379, 3.814, 16.771], [0.202, 0.734, 16.794], [0.201, 5.349, 16.758], [-1.974, 2.273, 16.767], [-4.153, 6.109, 18.155], [-1.971, 9.207, 18.073], [-6.326, 7.65, 18.092], [-4.148, 10.734, 18.114], [0.206, 3.053, 18.133], [2.372, 6.119, 18.138], [-1.976, 4.584, 18.08], [0.2, 7.662, 18.112], [-6.345, 5.36, 19.468], [-4.154, 8.436, 19.419], [0.208, 0.742, 19.457], [2.386, 3.804, 19.441], [-1.966, 2.271, 19.454], [0.202, 5.341, 19.476], [-4.163, 3.809, 19.481], [-1.983, 6.898, 19.445], [-4.172, 10.719, 20.791], [-6.325, 7.692, 20.826], [2.372, 6.092, 20.794], [0.214, 3.08, 20.827], [0.196, 7.645, 20.807], [-1.959, 4.582, 20.796], [-1.976, 9.19, 20.8], [-4.143, 6.128, 20.817]]}}], "notes_on_the_results": {"notes": ["in its cell the two crystals have mixed, so the interface isn't abrupt: the barrier there is that of the mixed layer found, and not of the contact's own crystal and face, and the interface energy includes the heat of that reaction, as far as this thin cell and short search let it go"]}, "run_times": ["structure search with the learned potential PET-MAD, 8 runs (106 to 209 atoms): 893 to 1,923 s each on 16 vCPUs (AMD EPYC).", "r²SCAN relaxation in our DFT code (157 atoms): 302 s on 16 vCPUs (Intel Xeon).", "r²SCAN single point in our DFT code (157 atoms): 737 s on 60 vCPUs (AMD EPYC)."]}